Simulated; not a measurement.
{"series": "Loss of an alkene from X in TaX5, in the gas", "what_changes": "the ligand X", "about": "These values are gathered from the members' own records, and the series may have further members that aren't given here. A pair of members is compared in the methods that have both. The methods disagree on it if two put it in opposite orders, each by more than any stated margin, and it's otherwise too close to tell if one is within that margin. Signs are counted likewise. A percentage is null where the mean size is within the margin. Agreement between methods doesn't show that they're right.", "quantities": [{"quantity": "the reaction's enthalpy at 298 K, in kJ/mol", "methods_and_checks": ["Single points, in Gaussian bases, on PBE0-D3(BJ) structures, with shared vibrational and spin–orbit terms. CCSD(T) is in a triple-zeta basis, with MP2's correction to quadruple zeta. A member may never have been made. The check that follows covers only the members that are marked as within it. On 16 measured enthalpies of reductive elimination (of H2, CH4, SiH4 or a halogen, mostly from groups 13 and 14), ωB97M-V is off by a mean of 11 kJ/mol (3.7%), and passes the marks that were set beforehand."], "members": [{"member": "Ta(NEtMe)5 (X = NEtMe, ethylmethylamido)", "ωB97M-V": 71.7, "PBE0-D3(BJ)": 81.5, "r²SCAN-D4": 72.9, "ωB97M(2)": 75.8}, {"member": "Ta(NEt2)5 (X = NEt2, diethylamido)", "ωB97M-V": 65.1, "PBE0-D3(BJ)": 74.6, "r²SCAN-D4": 65.8, "ωB97M(2)": 68.0}, {"member": "Ta(OEt)5 (X = OEt, ethoxo)", "ωB97M-V": 63.9, "PBE0-D3(BJ)": 75.8, "r²SCAN-D4": 69.1, "ωB97M(2)": 67.0, "CCSD(T)": 61.4}, {"member": "Ta(OtBu)5 (X = OtBu, tert-butoxo)", "ωB97M-V": 67.0, "PBE0-D3(BJ)": 67.6, "r²SCAN-D4": 60.8, "ωB97M(2)": 67.0}], "agreement": {"margin": 4.0, "all methods": {"on_each_member's_sign": {"agree": 4, "disagree": 0}, "on_each_pair's_order": {"agree": 2, "disagree": 0, "too_close_to_tell": 4}}, "PBE0-D3(BJ) against ωB97M-V": {"on_each_member's_sign": {"agree": 4, "disagree": 0}, "on_each_pair's_order": {"agree": 3, "disagree": 0, "too_close_to_tell": 3}, "mean_difference": 7.95, "mean_absolute_difference_as_percent_of_the_mean_size": 11.9, "mean_absolute_difference_in_changes_between_members_as_percent_of_their_mean_size": 135.2}, "r²SCAN-D4 against ωB97M-V": {"on_each_member's_sign": {"agree": 4, "disagree": 0}, "on_each_pair's_order": {"agree": 2, "disagree": 0, "too_close_to_tell": 4}, "mean_difference": 0.225, "mean_absolute_difference_as_percent_of_the_mean_size": 5.0, "mean_absolute_difference_in_changes_between_members_as_percent_of_their_mean_size": 137.2}, "ωB97M(2) against ωB97M-V": {"on_each_member's_sign": {"agree": 4, "disagree": 0}, "on_each_pair's_order": {"agree": 3, "disagree": 0, "too_close_to_tell": 3}, "mean_difference": 2.53, "mean_absolute_difference_as_percent_of_the_mean_size": 3.8, "mean_absolute_difference_in_changes_between_members_as_percent_of_their_mean_size": 49.4}}}, {"quantity": "the saddle point's enthalpy over the separate reactants at 298 K, in kJ/mol", "methods_and_checks": ["Single points, in Gaussian bases, on PBE0-D3(BJ) structures, with shared vibrational and spin–orbit terms. CCSD(T) is in a triple-zeta basis, with MP2's correction to quadruple zeta. A member may never have been made. The check that follows covers only the members that are marked as within it. A check on 9 measured activation energies (of β-hydride elimination from alkyls of B, Al and Ga, and of the decay of SiH4, Si2H6 and GeH4) missed its marks, as only 5 gave a saddle in PBE0. With ωB97M-V added for such saddles, 9 of the same cases give one, and ωB97M-V is off by a mean of 10 kJ/mol (6.3%), and most on Si2H6, whose saddle lies under its products. Its changes between like molecules are 83% off, and too few are clear for a verdict."], "members": [{"member": "Ta(NEtMe)5 (X = NEtMe, ethylmethylamido)", "ωB97M-V": 266.4, "PBE0-D3(BJ)": 258.9, "r²SCAN-D4": 254.3, "ωB97M(2)": 268.0}, {"member": "Ta(NEt2)5 (X = NEt2, diethylamido)", "ωB97M-V": 288.3, "PBE0-D3(BJ)": 281.8, "r²SCAN-D4": 277.1, "ωB97M(2)": 288.7}, {"member": "Ta(OEt)5 (X = OEt, ethoxo)", "ωB97M-V": 257.4, "PBE0-D3(BJ)": 254.2, "r²SCAN-D4": 240.2, "ωB97M(2)": 255.2, "CCSD(T)": 259.7}, {"member": "Ta(OtBu)5 (X = OtBu, tert-butoxo)", "note": "PBE0-D3(BJ) gave no saddle here that could be followed down to both sides, so for this barrier the structures and vibrations of the saddle and the reactants are ωB97M-V's.", "ωB97M-V": 199.8, "PBE0-D3(BJ)": 198.9, "r²SCAN-D4": 181.6, "ωB97M(2)": 200.3}], "agreement": {"margin": 4.0, "all methods": {"on_each_member's_sign": {"agree": 4, "disagree": 0}, "on_each_pair's_order": {"agree": 6, "disagree": 0}}, "PBE0-D3(BJ) against ωB97M-V": {"on_each_member's_sign": {"agree": 4, "disagree": 0}, "on_each_pair's_order": {"agree": 6, "disagree": 0}, "mean_difference": -4.52, "mean_absolute_difference_as_percent_of_the_mean_size": 1.8, "mean_absolute_difference_in_changes_between_members_as_percent_of_their_mean_size": 8.4}, "r²SCAN-D4 against ωB97M-V": {"on_each_member's_sign": {"agree": 4, "disagree": 0}, "on_each_pair's_order": {"agree": 6, "disagree": 0}, "mean_difference": -14.7, "mean_absolute_difference_as_percent_of_the_mean_size": 5.8, "mean_absolute_difference_in_changes_between_members_as_percent_of_their_mean_size": 9.5}, "ωB97M(2) against ωB97M-V": {"on_each_member's_sign": {"agree": 4, "disagree": 0}, "on_each_pair's_order": {"agree": 6, "disagree": 0}, "mean_difference": 0.075, "mean_absolute_difference_as_percent_of_the_mean_size": 0.5, "mean_absolute_difference_in_changes_between_members_as_percent_of_their_mean_size": 4.2}}}]}